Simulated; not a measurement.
{"title": "The residual resistivity of NbSi2 (C40) with Nb on sites of Si, 5.8 for each 100 of all its sites, which is 9% of its Si sites", "composition, at.%": {"Nb": 39.2, "Si": 60.8}, "the perfect crystal": "NbSi2 (C40), P6_222 (180)", "series": ["The residual resistivity of NbSi2 (C40) with Nb on sites of Si", "The residual resistivity of NbSi2 (C40) with defects, about 6 for each 100 of all the crystal's sites", "The residual resistivity of silicides with the other element on sites of Si, about 6 for each 100 of all the crystal's sites"], "method": "The Kubo–Greenwood formula, summed by our own script on the levels and velocities of plane-wave PAW DFT in VASP 6.6.1, in r²SCAN, PBEsol and LDA, all on structures that PBEsol relaxed at 400 eV on 2×2×2 k-points. Each method has one self-consistent run on each cell, on 8 other inequivalent k-points, at 400 eV, with a Gaussian smearing of 0.1 eV and the PBE PAW datasets Si and Nb_pv. The runs have no spin, and no moments were tried. A periodic cell conducts perfectly by itself, so each one's conductivity, as a mean over directions, was summed with an added scattering rate η of 0.1 to 0.5 eV (a Lorentzian's half width), and fitted to 1/(ρ + aη) + cη. The result is the cells' mean ρ, and the extrapolation is our own. The atoms are at rest, so it leaves out phonons, as well as grain boundaries, surfaces, spin–orbit coupling and localisation beyond the cell.", "structures found by": "Three supercells of different shapes each had 63 Nb and 126 Si sites. In each, 11 random Si atoms were replaced by Nb. Each cell was shaken and relaxed on the learned potential PET-MAD, and PBEsol then relaxed its atoms and its cell. The disorder is frozen in, and wasn't annealed. We didn't calculate whether the crystal would hold so much, or would hold it in this form, so a real film may instead have other defects, clusters or a second phase.", "our tests": "We compared about 680 of our results with about 3 defects for each 100 sites, in PBEsol, with the dilute limit by another method and program, which they needn't match exactly. In hosts with ample carriers, about 530 defects with no spin gave a median of 0.99 times that limit, with four fifths between 0.78 and 1.22 times, and all between 0.3 and 2.5. Another 70 weak scatterers, whose limit is under 5 µΩ·cm, gave 0.8 to 2.3 times, and 34 that were run with spin 0.2 to 1.9. In semimetals and other hosts with few carriers, 46 gave 0.1 to 3.3 times. That leaves out the cases that we call unresolved and ten whose guests lay in another place, and no larger amount was compared. The functionals share these errors, so their spread is no bound on them.", "lab check": "This method narrowly passed its lab check on crystals. r²SCAN (or PBEsol, for three with moments) was off by a factor of 1.32 on average, where our limit for passing is 1.35, against the measured residual resistivities of 21 crystals with 2 to 26% of vacancies or solutes. It gave 0.6 to 1.3 times the measured value, but 3.5 times for one nitride whose perfect crystal is unstable. It put in the right order all ten pairs that differ only in amount, and whose measured values differ by over 20%. None had interstitials or exchanged atoms, and none was of NiAl, TiN, Ru, Mo, Rh or Ir.", "results": {"r²SCAN": {"the residual resistivity, in µΩ·cm": 185, "the same from each cell alone, µΩ·cm": [191, 190, 174], "the same from η of 0.2 to 0.6 eV, µΩ·cm": 189, "the same for the perfect crystal, which should give zero, µΩ·cm": 6.4, "states at the Fermi level, per eV and atom": 0.37, "the perfect crystal's states there": 0.37}, "PBEsol": {"the residual resistivity, in µΩ·cm": 181, "the same from each cell alone, µΩ·cm": [185, 185, 172], "the same from η of 0.2 to 0.6 eV, µΩ·cm": 185, "the same for the perfect crystal, which should give zero, µΩ·cm": 7.4, "states at the Fermi level, per eV and atom": 0.41, "the perfect crystal's states there": 0.4}, "LDA": {"the residual resistivity, in µΩ·cm": 181, "the same from each cell alone, µΩ·cm": [184, 185, 172], "the same from η of 0.2 to 0.6 eV, µΩ·cm": 184, "the same for the perfect crystal, which should give zero, µΩ·cm": 7.4, "states at the Fermi level, per eV and atom": 0.41, "the perfect crystal's states there": 0.4}}, "the methods' range, as % of their mean": 2, "the resistivity over the number of defects for each 100 of all the sites, µΩ·cm": {"r²SCAN": 32, "PBEsol": 31, "LDA": 31}, "each element's rough share of the states at the Fermi level within the atoms' spheres, in r²SCAN, %": {"Nb": 87, "Si": 13}, "the relaxed cells, in PBEsol": {"density, g/cm³": 5.97, "the perfect crystal's density, g/cm³": 5.71, "swelling over the perfect crystal with as many sites, % by volume (unsure by 0.5 points or more)": 3.0, "the largest principal strain of any cell against the perfect crystal, at equal volumes, % (unsure by up to 2 points)": 1.1, "rms move of the atoms from their sites, Å": 0.08, "shortest and typical distance from an atom of the first element to the nearest of the second, Å": {"Nb–Nb": [2.64, 2.78], "Nb–Si": [2.56, 2.61], "Si–Si": [2.48, 2.58]}}, "the first cell": {"vectors, Å": [[-11.99, 4.167, 0.006], [2.4, 4.154, -13.426], [-7.18, -12.471, -6.712]], "atoms, Å": [["Si", -9.62, -1.29, -16.75], ["Si", -13.13, -0.66, -14.53], ["Si", -13.11, -4.82, -5.66], ["Si", -11.99, -2.86, -16.85], ["Si", -8.28, -3.53, -14.57], ["Si", -13.18, -7.66, -5.58], ["Si", -7.15, -5.5, -10.09], ["Si", -8.27, -4.85, -12.37], ["Si", -9.59, -6.97, -10.09], ["Si", -5.95, -7.64, -7.83], ["Si", -8.42, -7.65, -12.3], ["Si", -4.78, -1.32, -16.78], ["Si", -8.54, -0.66, -14.54], ["Si", -8.38, -4.83, -5.63], ["Si", -7.17, -2.87, -16.78], ["Si", -3.53, -3.49, -14.52], ["Si", -8.43, -7.65, -5.61], ["Si", -13.26, -0.64, -7.78], ["Si", -11.92, -2.77, -10.05], ["Si", -8.37, -3.46, -7.92], ["Si", -10.8, -3.44, -12.32], ["Si", -10.88, 3.55, -14.48], ["Si", -10.75, -0.61, -5.59], ["Si", -11.97, -2.8, -3.4], ["Si", -6.04, 0.7, -14.52], ["Si", -10.79, -3.41, -5.5], ["Si", -14.38, -1.29, -10.02], ["Si", -6.03, -4.82, -7.83], ["Si", -3.54, -4.79, -12.23], ["Si", -4.79, -6.99, -10.03], ["Si", -13.17, -3.45, -7.82], ["Si", -15.64, -3.48, -12.2], ["Si", -14.39, -1.36, -3.34], ["Si", -3.66, -0.65, -14.55], ["Si", -3.56, -4.82, -5.58], ["Si", -2.39, -2.83, -16.81], ["Si", -15.67, -3.47, -5.63], ["Si", -4.78, -1.34, -10.06], ["Si", -8.45, -0.6, -7.78], ["Si", -5.93, -0.64, -12.29], ["Si", -7.14, -2.86, -10.1], ["Si", -3.55, -3.49, -7.81], ["Si", -5.97, -3.51, -12.32], ["Si", -4.81, -1.35, -3.36], ["Si", -6.0, 3.52, -14.49], ["Si", -5.94, -0.67, -5.59], ["Si", -7.19, -2.84, -3.38], ["Si", -1.17, 0.7, -14.53], ["Si", -6.04, -3.51, -5.6], ["Si", -7.23, 2.79, -10.05], ["Si", -10.85, 3.53, -7.84], ["Si", -8.32, 3.51, -12.26], ["Si", -9.62, 1.27, -10.04], ["Si", -5.93, 0.67, -7.78], ["Si", -7.17, 2.84, -3.39], ["Si", -10.74, 3.53, -1.05], ["Si", -8.34, 3.49, -5.59], ["Si", -9.63, 1.35, -3.42], ["Si", -5.92, 0.65, -1.13], ["Si", -8.44, 0.65, -5.58], ["Si", -12.02, 2.87, -10.0], ["Si", -3.64, -0.67, -7.83], ["Si", -1.15, -0.62, -12.26], ["Si", -2.41, -2.8, -10.06], ["Si", -10.72, 0.65, -7.86], ["Si", -13.16, 0.71, -12.3], ["Si", -3.65, -0.68, -1.13], ["Si", -1.17, -0.66, -5.63], ["Si", -2.38, -2.81, -3.33], ["Si", -8.37, 4.88, -14.59], ["Si", -13.24, 0.71, -5.59], ["Si", -2.4, 2.83, -10.06], ["Si", -6.05, 3.48, -7.83], ["Si", -3.54, 3.48, -12.29], ["Si", -4.79, 1.32, -10.04], ["Si", -1.16, 0.66, -7.83], ["Si", -3.63, 0.68, -12.3], ["Si", -9.57, -9.63, -10.13], ["Si", -13.16, -8.99, -7.81], ["Si", -10.72, -8.98, -12.32], ["Si", -4.8, 1.31, -3.41], ["Si", -1.14, 0.63, -1.21], ["Si", -3.64, 0.67, -5.63], ["Si", -11.96, -5.5, -16.74], ["Si", -7.2, 5.56, -10.05], ["Si", -10.72, -7.66, -14.54], ["Si", -6.06, 4.85, -12.32], ["Si", -11.98, -5.51, -10.11], ["Si", -15.64, -4.79, -7.85], ["Si", -13.17, -4.84, -12.3], ["Si", -14.34, -7.01, -10.07], ["Si", -10.74, -7.58, -7.87], ["Si", -13.22, -7.67, -12.3], ["Si", -9.61, 6.99, -10.07], ["Si", -8.43, -8.98, -14.52], ["Si", 1.25, 3.54, -12.25], ["Si", -0.02, 1.35, -10.06], ["Si", -8.34, 4.85, -7.79], ["Si", -10.86, 4.85, -12.24], ["Si", -16.78, -5.45, -10.03], ["Si", -8.46, -8.96, -7.87], ["Si", -5.9, -9.0, -12.32], ["Si", -7.17, -11.11, -10.09], ["Si", -15.52, -7.59, -7.88], ["Si", -10.85, 4.81, -5.56], ["Si", -14.38, -1.32, -16.76], ["Si", -5.98, -4.88, -14.54], ["Si", -5.97, -9.02, -5.6], ["Si", -13.09, -3.52, -14.53], ["Si", -15.61, -3.47, -19.05], ["Si", -7.14, -5.52, -16.79], ["Si", -10.82, -4.84, -14.52], ["Si", -9.55, -6.95, -16.77], ["Si", -5.95, -7.67, -14.48], ["Si", -1.23, 4.84, -12.35], ["Nb", -15.55, -6.19, -5.66], ["Nb", -10.76, -2.2, -14.64], ["Nb", -9.58, -4.14, -16.69], ["Nb", -10.76, -6.23, -12.32], ["Nb", -8.34, -6.25, -7.86], ["Nb", -7.17, -8.33, -10.09], ["Nb", -10.76, -4.82, -7.8], ["Nb", -10.8, -6.24, -5.51], ["Nb", -5.98, -2.08, -14.54], ["Nb", -4.76, -4.1, -16.78], ["Nb", -13.25, -2.11, -12.26], ["Nb", -10.83, -2.04, -7.71], ["Nb", -9.53, -4.27, -10.2], ["Nb", -9.49, -1.51, -10.07], ["Nb", -10.87, -0.73, -12.32], ["Nb", -13.23, -2.06, -5.6], ["Nb", -8.43, 2.15, -14.55], ["Nb", -7.17, -0.08, -16.77], ["Nb", -9.54, -1.45, -3.35], ["Nb", -5.95, -6.24, -12.27], ["Nb", -3.59, -6.23, -7.83], ["Nb", -14.35, -4.14, -10.04], ["Nb", -6.0, -6.23, -5.6], ["Nb", -1.29, -2.0, -14.55], ["Nb", -12.02, -0.04, -16.91], ["Nb", -10.88, 0.84, -14.57], ["Nb", -8.27, -2.16, -12.4], ["Nb", -5.99, -2.08, -7.82], ["Nb", -4.79, -4.15, -10.04], ["Nb", -8.34, -2.08, -5.68], ["Nb", -3.6, 2.08, -14.54], ["Nb", -4.79, -4.13, -3.35], ["Nb", -10.8, 2.22, -12.18], ["Nb", -8.4, 2.11, -7.81], ["Nb", -7.14, -0.03, -9.95], ["Nb", -8.34, 0.71, -12.3], ["Nb", -10.76, 2.1, -5.7], ["Nb", -8.36, 2.06, -1.23], ["Nb", -7.17, 0.03, -3.33], ["Nb", -3.58, -2.07, -12.3], ["Nb", -1.21, -2.08, -7.83], ["Nb", -12.07, 0.09, -9.97], ["Nb", -3.62, -2.08, -5.6], ["Nb", 1.17, 2.07, -14.43], ["Nb", -12.03, -0.02, -3.38], ["Nb", -11.98, 2.76, -3.31], ["Nb", -5.93, 2.13, -12.27], ["Nb", -3.6, 2.08, -7.84], ["Nb", -2.41, 0.01, -10.05], ["Nb", -6.0, 2.08, -5.6], ["Nb", -10.76, -10.43, -7.97], ["Nb", -2.43, 0.01, -3.42], ["Nb", -8.44, 6.2, -12.29], ["Nb", -13.12, -6.28, -14.52], ["Nb", -4.8, 4.14, -10.05], ["Nb", -15.5, -4.86, -14.51], ["Nb", -13.22, -4.87, -19.07], ["Nb", -15.59, -6.27, -12.19], ["Nb", -13.19, -6.23, -7.88], ["Nb", -11.97, -8.32, -10.11], ["Nb", -1.2, 2.11, -12.29], ["Nb", 1.16, 2.06, -7.84], ["Nb", -9.6, 4.17, -10.03], ["Nb", -1.19, 2.09, -5.61], ["Nb", -6.01, -10.36, -7.86], ["Nb", -9.56, 4.17, -3.35], ["Nb", -5.97, -6.26, -19.13], ["Nb", -15.48, -2.05, -14.38], ["Nb", -14.37, -4.12, -16.8], ["Nb", -4.78, -6.85, -16.73], ["Nb", -10.81, -6.3, -18.99], ["Nb", -8.35, -6.27, -14.53], ["Nb", -7.22, -8.34, -16.73], ["Nb", -8.45, -4.9, -19.06]]}, "run_times": ["relaxations with the learned potential PET-MAD, and not DFT, 4 runs (189 atoms): 25 to 30 s each on 4 vCPUs (Intel Xeon).", "PBEsol relaxation, in VASP, 4 runs (189 atoms): 319 to 2,164 s each on 32 vCPUs (AMD EPYC, Intel Xeon).", "r²SCAN single point with optical matrix elements, in VASP, 6 runs (189 atoms): 1,211 to 3,448 s each on 32 vCPUs (AMD EPYC, Intel Xeon).", "PBEsol single point with optical matrix elements, in VASP, 6 runs (189 atoms): 1,064 to 1,929 s each on 32 vCPUs (AMD EPYC).", "LDA single point with optical matrix elements, in VASP, 6 runs (189 atoms): 868 to 2,191 s each on 32 vCPUs (AMD EPYC)."]}